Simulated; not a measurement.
{"material": "amorphous Al₇₈Si₂₂ oxynitride with 8% N", "family": "silicate glasses and oxynitrides", "design": {"base": "Al", "second": "Si", "second_percent": 22, "third": null, "third_percent": 0, "fourth": null, "fourth_percent": 0, "nitrogen": 8}, "nominal_atomic_percent": {"Al": 30.61, "N": 4.86, "O": 55.89, "Si": 8.63}, "method": "One cell of this glass, which learned potentials quenched from the melt and DFT then relaxed. One cell's values scatter about the glass's. Springs kept the hot anions from pairing. So fast a quench leaves more disorder than a real glass has, and the composition may really crystallise or unmix. VASP then calculated the cells in r²SCAN+rVV10 at one k-point, without spin. A cell counts as relaxed if no force is over 0.15 eV/Å. A learned potential proposes how the ions follow a strain or a field, and directions in which it slides are pinned. That can leave one cell's modulus a fifth too high. The moduli are Voigt's averages, an upper bound. Neighbours are counted within 1.32 times the cation's usual distance to its three nearest anions, and their means are over the cations. The mean bond length averages each kind of bond's median. The formation energy is from the elements' crystals and molecules, whose runs had their own cutoff and k-meshes, with no correction. The electrons' responses are plain r²SCAN's. The spectrum is of independent electrons on a finer mesh, with the empty bands raised by HSE06's shift. Tauc's line is fitted where α is 30,000 to 200,000 per cm, and no gap is given where it ends well below the cells' lowest transitions. The index is at 633 nm, from ε∞ in a finite field, with that spectrum's dispersion.", "check_against_measurements": {"summary": "Against measurements on dense films and bulk glasses of oxides and oxynitrides, this method's mean error, and its root-mean-square error in a change, were: density 1% low and 5% (45 cases); Young's modulus 18% low and 21% (29 cases); index 1% high and 3% (34 cases); dielectric constant κ 3% low and 37% (76 cases); Tauc gap 13% low and 23% (31 cases, and 1 with no value). Over amorphous materials of all sorts, they were 1% high and 2% for 50 bond lengths, and 1% high and 13% for 53 coordination numbers. No formation energy or thermal conductivity was compared.", "properties": {"density": {"bar": "met", "least_change_taken_as_resolved": "12%"}, "Young's modulus": {"bar": "missed, with an error in a change of 21% (23% among films), against a bar of 11% and 64% for predicting no change", "least_change_taken_as_resolved": "26%"}, "refractive index": {"bar": "missed, with an error in a change of 4.1% among films, against a bar of 3.5% and 19% for predicting no change", "least_change_taken_as_resolved": "7%"}, "dielectric constant κ": {"bar": "missed, with an error in a change of 37% (45% among films), against a bar of 15% and 90% for predicting no change", "least_change_taken_as_resolved": "57%"}, "Tauc gap": {"bar": "missed, with an error in a change of 23%, against a bar of 9% and 39% for predicting no change", "least_change_taken_as_resolved": "26%"}, "mean bond length": {"bar": "missed, with an error in a change of 2.7% among films, against a bar of 2% and 22% for predicting no change", "least_change_taken_as_resolved": "4%"}, "mean coordination number": {"bar": "missed, with an error in a change of 13% (15% among films), against a bar of 10% and 69% for predicting no change", "least_change_taken_as_resolved": "17%"}}}, "atoms_in_the_cell": {"Al": 31, "N": 5, "O": 57, "Si": 9}, "density_g_per_cm3": 2.993, "youngs_modulus_gpa": 142.657, "mean_coordination": 4.45, "mean_bond_length_angstrom": 1.796, "formation_energy_ev_per_atom": -2.982, "bulk_modulus_gpa": 101.126, "shear_modulus_gpa": 56.391, "failures": [], "structure_from_the_learned_potential": {"cubic_cell_side_angstrom": 10.485, "positions_angstrom": {"Al": [[5.553, 0.474, 8.485], [7.382, 5.501, 2.207], [7.617, 8.318, 1.481], [2.282, 7.988, 7.586], [5.917, 4.825, 4.655], [8.769, 3.228, 3.104], [2.016, 3.323, 10.16], [9.708, 4.412, 0.557], [10.358, 10.084, 7.342], [10.263, 7.131, 2.124], [9.4, 4.734, 5.94], [1.846, 9.649, 1.771], [4.56, 7.54, 2.075], [4.488, 5.185, 0.659], [0.35, 2.684, 8.079], [3.025, 5.505, 3.331], [4.081, 7.123, 5.653], [6.972, 6.407, 9.579], [5.873, 1.906, 4.918], [4.276, 10.302, 6.148], [0.873, 0.342, 4.16], [3.85, 5.382, 8.52], [3.168, 2.321, 7.015], [0.986, 3.571, 5.007], [0.877, 8.909, 9.84], [8.102, 8.907, 8.74], [8.303, 4.057, 8.695], [1.957, 6.296, 0.3], [4.84, 10.12, 1.086], [3.695, 0.788, 3.731], [2.716, 0.357, 9.154]], "N": [[4.014, 1.611, 5.368], [6.828, 4.784, 7.87], [2.892, 4.874, 9.961], [6.002, 8.941, 2.083], [3.268, 6.258, 1.7]], "O": [[9.515, 3.829, 7.447], [2.289, 2.137, 8.865], [0.595, 5.274, 5.664], [9.846, 8.977, 8.954], [8.475, 5.37, 9.872], [8.717, 9.344, 2.291], [5.741, 6.223, 5.883], [1.869, 7.46, 9.396], [8.215, 4.103, 1.59], [1.361, 2.077, 3.898], [5.221, 5.936, 9.611], [5.901, 6.203, 1.558], [5.998, 2.113, 8.065], [8.491, 6.86, 2.041], [6.477, 1.296, 0.839], [4.403, 4.755, 3.959], [9.657, 3.536, 4.661], [7.481, 8.022, 10.251], [9.06, 0.692, 0.519], [4.354, 1.107, 2.08], [3.419, 6.547, 7.307], [0.271, 7.167, 3.79], [0.324, 10.405, 5.668], [4.193, 3.852, 7.522], [7.097, 8.861, 4.858], [7.142, 7.383, 7.997], [2.391, 10.151, 3.496], [1.703, 9.628, 8.185], [1.769, 10.331, 0.104], [0.937, 7.714, 6.458], [5.095, 3.577, 1.034], [0.773, 8.285, 1.182], [0.347, 5.774, 1.028], [8.642, 1.484, 3.031], [6.137, 3.449, 5.776], [3.789, 0.68, 7.668], [6.109, 2.477, 3.283], [2.611, 6.594, 4.708], [8.488, 9.572, 7.026], [0.276, 3.579, 9.756], [7.208, 0.037, 9.237], [0.344, 0.171, 2.454], [5.893, 9.949, 6.985], [7.246, 0.988, 5.445], [10.195, 1.129, 8.117], [3.548, 8.72, 6.287], [4.997, 10.163, 4.34], [1.721, 4.328, 3.46], [7.41, 4.824, 3.805], [8.388, 6.098, 6.044], [10.323, 3.271, 2.004], [8.06, 2.661, 9.641], [4.483, 0.001, 9.866], [4.861, 7.624, 3.942], [2.274, 2.698, 1.304], [1.533, 2.937, 6.582], [3.546, 8.967, 1.516]], "Si": [[1.016, 6.795, 5.16], [7.762, 1.24, 10.242], [9.244, 0.348, 2.096], [5.819, 3.524, 7.389], [1.327, 3.02, 2.517], [5.881, 8.918, 3.789], [5.548, 2.279, 1.799], [7.052, 6.196, 6.89], [7.294, 10.006, 6.042]]}}, "structure_relaxed_by_dft": {"cubic_cell_side_angstrom": 10.474, "positions_angstrom": {"Al": [[5.546, 0.472, 8.475], [7.366, 5.492, 2.208], [7.609, 8.299, 1.477], [2.286, 7.982, 7.584], [5.902, 4.813, 4.648], [8.745, 3.217, 3.099], [2.003, 3.317, 10.149], [9.695, 4.408, 0.558], [10.348, 10.064, 7.344], [10.251, 7.13, 2.123], [9.382, 4.721, 5.922], [1.852, 9.641, 1.768], [4.553, 7.534, 2.072], [4.472, 5.184, 0.66], [0.342, 2.675, 8.063], [3.016, 5.501, 3.325], [4.072, 7.123, 5.652], [6.962, 6.392, 9.563], [5.879, 1.895, 4.915], [4.271, 10.299, 6.141], [0.874, 0.334, 4.16], [3.845, 5.379, 8.518], [3.161, 2.323, 7.017], [0.985, 3.563, 5.002], [0.881, 8.904, 9.832], [8.094, 8.891, 8.734], [8.301, 4.056, 8.682], [1.952, 6.288, 0.302], [4.842, 10.113, 1.086], [3.687, 0.799, 3.731], [2.715, 0.36, 9.142]], "N": [[4.009, 1.62, 5.368], [6.82, 4.788, 7.861], [2.883, 4.866, 9.955], [6.0, 8.942, 2.084], [3.258, 6.257, 1.698]], "O": [[9.502, 3.821, 7.429], [2.28, 2.136, 8.851], [0.59, 5.263, 5.656], [9.839, 8.955, 8.949], [8.468, 5.369, 9.858], [8.722, 9.326, 2.269], [5.729, 6.217, 5.869], [1.877, 7.457, 9.391], [8.199, 4.096, 1.586], [1.357, 2.069, 3.898], [5.214, 5.936, 9.608], [5.887, 6.205, 1.572], [5.991, 2.112, 8.067], [8.481, 6.844, 2.042], [6.477, 1.288, 0.832], [4.394, 4.738, 3.94], [9.644, 3.528, 4.644], [7.466, 8.007, 10.238], [9.072, 0.696, 0.505], [4.355, 1.112, 2.079], [3.421, 6.544, 7.303], [0.264, 7.164, 3.791], [0.321, 10.367, 5.663], [4.184, 3.852, 7.518], [7.098, 8.853, 4.85], [7.136, 7.382, 7.983], [2.395, 10.136, 3.499], [1.699, 9.624, 8.179], [1.775, 10.324, 0.104], [0.934, 7.697, 6.468], [5.102, 3.58, 1.028], [0.774, 8.281, 1.182], [0.346, 5.766, 1.038], [8.623, 1.471, 3.02], [6.118, 3.445, 5.769], [3.79, 0.686, 7.663], [6.122, 2.473, 3.281], [2.607, 6.582, 4.707], [8.486, 9.55, 7.024], [0.264, 3.572, 9.741], [7.206, 0.031, 9.222], [0.354, 0.176, 2.447], [5.888, 9.942, 6.972], [7.261, 0.998, 5.455], [10.171, 1.122, 8.108], [3.543, 8.72, 6.286], [5.01, 10.181, 4.337], [1.715, 4.322, 3.456], [7.401, 4.811, 3.806], [8.385, 6.097, 6.032], [10.304, 3.26, 1.997], [8.046, 2.67, 9.637], [4.481, 0.003, 9.858], [4.847, 7.632, 3.949], [2.273, 2.695, 1.301], [1.524, 2.928, 6.576], [3.546, 8.965, 1.518]], "Si": [[1.011, 6.786, 5.162], [7.767, 1.237, 10.22], [9.243, 0.345, 2.084], [5.809, 3.523, 7.385], [1.318, 3.012, 2.513], [5.875, 8.919, 3.784], [5.556, 2.279, 1.794], [7.044, 6.196, 6.874], [7.298, 9.995, 6.037]]}}, "run_times": ["melt and quench on the learned potential PET-MAD-S 1.6 (with VASP's single points, to correct its pressure), 6 runs (99 to 102 atoms): 4,048 to 7,475 s each on 4 vCPUs (AMD EPYC, Intel Xeon).", "r²SCAN+rVV10 relaxation in VASP, 6 runs (99 to 102 atoms): 218 to 941 s each on 16 vCPUs (AMD EPYC, Intel Xeon).", "r²SCAN response to a field in VASP, 4 runs (99 to 102 atoms): 469 to 725 s each on 16 vCPUs (AMD EPYC, Intel Xeon).", "r²SCAN+rVV10 force constants in VASP, 4 runs (99 to 102 atoms): 340 to 889 s each on 16 vCPUs (AMD EPYC, Intel Xeon).", "r²SCAN+rVV10 elastic constants in VASP, 6 runs (99 to 102 atoms): 591 to 1,077 s each on 16 vCPUs (AMD EPYC, Intel Xeon).", "HSE06 levels in VASP, 4 runs (99 to 102 atoms): 75 to 193 s each on 16 vCPUs (AMD EPYC).", "r²SCAN optical spectrum in VASP, 4 runs (99 to 102 atoms): 451 to 586 s each on 16 vCPUs (AMD EPYC, Intel Xeon)."]}